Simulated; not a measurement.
{"formula": "Bi2MgO4", "space_group": "C2/m", "property": "point defect", "of": {"defect": "Sn on Bi's site"}, "method": {"name": "HSE06 supercell at one k-point, with the atoms held where r²SCAN left them after a search in PBEsol, and corrected for its size", "program": "VASP 6.6.1, with our DFT code for the band gap and the permittivities, and pydefect 0.10.1 for the correction"}, "notes": ["Charges from +1 to −1 were calculated, in a supercell of 56 atoms whose images lie 9.5 Å apart. There, at one mean-value k-point, away from Γ, VASP relaxed eight defect structures with PBEsol, and then, with r²SCAN, the best at each charge that the defect held. A relaxation stops, often at its first step in the second functional, once it is predicted to gain under 4 meV more in the first or 8 meV in the second, and that gain is counted. One that runs out of steps may have up to 50 meV left. The size correction (after Kumagai and Oba) uses a static permittivity of 8 to 42 by axis.", "Only the nearest neighbours are listed, so longer bonds may be left out.", "In such a compound of Bi, HSE06's gap may be too wide as well as too narrow, and the levels' depths err with it."], "caution": "The crystal's structure or ground state is in some doubt; see the notes after the results.", "values": {"host_band_gap_eV": 3.23, "stable_charges": [1, -1], "transition_levels": [{"charges": "+1/-1", "above_valence_band_eV": 2.13, "below_conduction_band_eV": 1.1}]}, "structure": {"cell": {"a": 10.306, "b": 3.365, "c": 6.701, "beta": 115.17}, "sites": [["Bi", "4i", 0.2051, 0, 0.2265], ["Mg", "2c", 0, 0, 0.5], ["O", "4i", 0.1679, 0, 0.8056], ["O", "4i", 0.3779, 0, 0.5502]], "relaxed_in": "r²SCAN", "starting_structure": "a calculated one from the Materials Project"}, "ground_state": {"method": "r²SCAN", "program": "our DFT code", "energy_above_hull_meV_per_atom": 49, "magnetic_order": "none"}, "notes_on_the_results": {"notes": ["VASP then ran HSE06 on three of the defect's structures and on the perfect cell, with the atoms held. Those are the states that were stable in r²SCAN or might become so, and the hybrid hasn't tested any other charge. The valence-band top is the perfect cell's highest level, moved by r²SCAN's step from its k-point to the true top, and the gap of 3.2 eV is HSE06's by our DFT code. These values leave out spin–orbit coupling, which narrows the ground state's gap by 0.08 eV.", "As the Fermi level rises through the gap, the defect's charge goes from +1 to −1. (+1/−1) lies 2.13 eV above the valence-band top and 1.10 eV below the conduction-band bottom. It takes more than one electron at once (negative U), and there the charge 0 lies 0.23 eV higher.", "Counting from the valence-band top, the study from r²SCAN's energies, in the same gap, has (+1/−1) at 2.05 eV.", "At a charge of −1, it has 4 O at 2.16 to 2.60 Å, where Bi had 4 O at 2.14 to 2.68 Å. At a charge of +1, it has 5 O at 2.00 to 2.10 Å, where Bi had 3 O at 2.14 to 2.20 Å, and lies 0.6 Å off the site.", "The remaining notes are on the crystal's structure and ground state.", "The crystal's relaxation began in space group C2/m with 14 atoms in the primitive cell, and ended within 0.03 Å of a smaller cell in that group.", "Another structure of this formula, one built by analogy with a form of MgSb₂O₄, in space group P4_2/mbc, lies 39 meV per atom below the crystal.", "Without spin–orbit coupling, a wide gap in r²SCAN of an oxide of Bi is typically within about 10% of the measured edge of absorption."], "on_the_method": {"known_error": "Twenty donors' levels were 0.13 eV from measured ones on average, but the eight deeper than 0.1 eV were 0.3 off and the worst 1.2."}}, "run_times": {"this_property": ["Our DFT code, r²SCAN single point, 2 runs (7 atoms): 7 s (108 k-points) and 19 s (450 k-points) on 4 vCPUs.", "Our DFT code, HSE06 single point with band energies (7 atoms, 108 k-points, bands at 3 k-points): 45 s on 16 vCPUs (Intel Xeon).", "Our DFT code, r²SCAN single point with band energies (7 atoms, 225 k-points, bands at 4 k-points): 9 s on 4 vCPUs (Intel Xeon Platinum 8488C).", "Our DFT code, r²SCAN DFPT Γ-point phonons, permittivity and Born charges with their ground state (7 atoms, 108 k-points, further k-points of its own for the field's response): 13 s on 16 vCPUs (AMD EPYC).", "pydefect, finite-size charge corrections, 9 runs: 2 to 4 s each on 4 vCPUs, summing to 28 s.", "Its runs, timed or not, include those on the perfect crystal, and the semilocal search for the defect's structures."]}}